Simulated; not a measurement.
{"formula": "LaVO4", "space_group": "P2_1/c", "property": "relaxed structure and ground state", "method": {"name": "revPBE", "program": "dft", "in_general": "The crystal is relaxed with density functional theory in a plane-wave PAW code, using revPBE, a GGA functional, with spin. DFT starts from a learned potential's guess (PET-MAD or PET-OMat) where that lies near the starting structure, and from the starting structure too where the guess goes far. A few collinear magnetic orders are tried wherever a moment survives, and the relaxation keeps the starting symmetry unless such an order lowers it. All this is at 0 K, for perfectly ordered crystals, without zero-point energy, spin–orbit coupling, a Hubbard U or long-range dispersion forces."}, "structure": {"cell": {"a": 6.809, "b": 7.396, "c": 8.548, "beta": 125.36}, "sites": [["La", "4e", 0.1844, 0.1531, 0.2814], ["V", "4e", 0.3116, 0.662, 0.1991], ["O", "4e", 0.1165, 0.6566, 0.6156], ["O", "4e", 0.1742, 0.0026, 0.7507], ["O", "4e", 0.3478, 0.5999, 0.0242], ["O", "4e", 0.3954, 0.2151, 0.118]], "relaxed_in": "revPBE", "starting_structure": "a measured one from the Crystallography Open Database", "before_relaxation": {"space_group": "P2_1/c", "cell": {"a": 6.725, "b": 7.283, "c": 8.399, "beta": 125.8}, "sites": [["La", "4e", 0.1726, 0.1572, 0.2762], ["V", "4e", 0.3143, 0.6648, 0.1992], ["O", "4e", 0.1102, 0.6564, 0.6143], ["O", "4e", 0.1829, 0.0021, 0.7554], ["O", "4e", 0.3413, 0.605, 0.0171], ["O", "4e", 0.3902, 0.2205, 0.1179]]}}, "values": {"volume_Å3_per_atom": 14.63, "density_g_per_cm3": 4.8, "formation_energy_eV_per_atom": -2.888, "band_gap_eV": 3.46, "least_direct_gap_eV": 3.52, "magnetic_order": "none"}, "measured": ["Measured at an unlisted temperature: a = 6.725 Å, b = 7.283 Å, c = 8.399 Å and β = 125.80° (Journal of Applied Crystallography, 2010; COD 2300278). The relaxed volume is 5.2% larger. In the measured cell, the relaxed fractional coordinates put every atom within 0.08 Å of its measured place."], "notes_on_the_results": {"notes": ["Relaxed LaVO₄: space group P2_1/c, 24 atoms in the primitive cell, 14.63 Å³ per atom, 4.80 g/cm³", "Neighbours: La has 9 O at 2.52 to 3.01 Å [1 more O at 3.51 Å]. V has 4 O at 1.71 to 1.74 Å [VO₄ tetrahedron, angles 100 to 116°]. O1 has 1 V at 1.73 Å and 3 La (1 at 2.59, 1 at 2.77 and 1 at 3.01 Å). O2 has 1 V at 1.74 Å and 2 La at 2.56 and 2.57 Å. O3 has 1 V at 1.71 Å and 2 La at 2.52 and 2.63 Å. O4 has 1 V at 1.72 Å and 2 La at 2.55 and 2.56 Å. The shortest La–V distance is 3.34 Å.", "Formation energy: −2.888 eV per atom, from double hcp La (space group P6_3/mmc), bcc V (space group Im-3m) and O₂ molecules.", "Magnetism: no moments survive from a start with parallel spins.", "Band gap (revPBE): 3.46 eV, indirect, from the zone-boundary point k = (0.5, 0, 0) to a point near k = (0.5, 0.34, 0). At their nearest, the two edges' k-points lie 0.29 Å⁻¹ apart. The least direct gap is 3.52 eV, at a point near k = (0.33, 0.06, −0.71). Here k is in the reciprocal axes of the conventional cell."]}, "run_times": {"this_calculation": ["The learned potential PET-OMat, first guess at the structure, which DFT may not use (24 atoms): 13 s on 4 vCPUs (AMD EPYC).", "revPBE single point (24 atoms, 36 k-points, spin-polarised): 22 s on 4 vCPUs (AMD EPYC).", "revPBE single point (24 atoms, 120 k-points): 8 s on 16 vCPUs (AMD EPYC).", "revPBE relaxation (24 atoms, 36 k-points, 8 steps): 13 s on 16 vCPUs (AMD EPYC).", "revPBE single point with band energies (24 atoms, 30 k-points, bands at 88 k-points): 17 s on 16 vCPUs (AMD EPYC).", "revPBE single point with band energies (24 atoms, 30 k-points, bands at 35 k-points): 17 s on 4 vCPUs (AMD EPYC).", "Together these used 14 vCPU-minutes."]}}